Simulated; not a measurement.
{"formula": "Ba2GeTe2F2", "space_group": "P-4m2", "property": "second-order optical susceptibility", "method": {"name": "r²SCAN perturbation theory to third order, for the electrons at low frequency with the ions held, on the structure from r²SCAN+rVV10", "program": "The DFT code for the response for the crystal's structure, with our own scripts for the figures over directions", "known_error": "In our tests on CdTe, ZnGeP₂, GaAs and ZnO, whose gaps in r²SCAN are under 1.5 eV, the largest entries were 1.2, 1.2, 1.35 and 3.2 times those measured with infrared light (ZnO's by Zu et al., arXiv:2304.14532), and a smaller entry was far rougher."}, "notes": ["The response has local fields but no excitons, and keeps r²SCAN's own gap, which is about 0.9 eV on its k-mesh, though a mesh can miss the band edges.", "d is half of χ⁽²⁾, in Voigt's notation with x, y and z along a, b and c. Symmetry, and Kleinman's at low frequency, gives the entries that aren't listed, and all change sign in the inverted crystal.", "A powder's d is Kurtz and Perry's root mean square over orientations, which ignores phase matching. The largest d is a size, without its sign.", "Miller's ratio is the powder's d over the cube of the mean linear susceptibility.", "The values leave out spin–orbit coupling.", "The remaining notes are on the crystal's structure and ground state.", "Without spin–orbit coupling, a narrow gap in r²SCAN+rVV10 of a compound of Sb, Te, Hg or Tl can be too wide as well as too narrow.", "With spin–orbit coupling a gap in r²SCAN+rVV10 is usually too narrow, so it needn't be nearer the real one than the gap without."], "caution": "The crystal's structure or ground state is in some doubt; see the notes after the results.", "values": {"powder_d_pm_per_V": 0.63, "largest_d_with_pump_and_harmonic_polarised_alike_pm_per_V": 0.86, "light_polarised_for_that_d": "at θ = 55° from z and φ = 0° from x", "d_pm_per_V": {"d31": -0.74}, "refractive_indices_for_light_polarised": {"across c": 2.688, "along c": 2.24}, "miller_ratio_pm_per_V": 0.004}, "structure": {"cell": {"a": 4.481, "c": 10.038}, "sites": [["Ba", "2g", 0, 0.5, 0.3584], ["Ge", "1a", 0, 0, 0], ["Te", "2g", 0, 0.5, 0.8158], ["F", "1c", 0.5, 0.5, 0.5], ["F", "1d", 0, 0, 0.5]], "relaxed_in": "r²SCAN+rVV10", "starting_structure": "a calculated one from the Open Quantum Materials Database"}, "ground_state": {"method": "r²SCAN+rVV10", "program": "dft", "energy_above_hull_meV_per_atom": 97, "magnetic_order": "none"}, "notes_on_the_results": {"notes": ["The structure was relaxed with older ones.", "The remaining notes are on the crystal's structure and ground state.", "In a separate calculation of its elastic constants at 0 K, a strain lowered the structure's energy, so it came out mechanically unstable. These values are for it undistorted."]}, "run_times": {"this_property": ["r²SCAN DFPT Raman tensors and χ⁽²⁾ with their ground state (7 atoms, 75 k-points, further k-points of its own for the field's response): 11 min on 16 vCPUs (Intel Xeon)."]}}